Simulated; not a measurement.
{"formula": "HfTi2Ge", "space_group": "Cmcm", "property": "relaxed structure and formation energy", "method": {"name": "r²SCAN", "program": "dft", "known_error": "On alloys and other crystals with few anions or none in our tests, it missed measured formation enthalpies by 0.05 eV per atom and volumes by 1.5% on average. Its competing phases and elements may have used any of our builds. Put on one zero, their energies agreed within 0.13 meV per atom in nine of ten, but about one magnetic run in fifty ended in another state."}, "notes": ["A learned potential took the relaxation's first steps, and DFT finished it. No distortion of lower symmetry was looked for, except any that an order of spins or orbitals brings, so the crystal may be unstable against one.", "In our tests the cohesive energies of 22 transition metals missed by 0.4 eV per atom on average, and a compound carries its elements' errors in proportion.", "The states at the Fermi level are averaged over about 0.1 eV.", "A label such as Ti1 counts that element's sites, in the structure's order.", "The formation energy is relative to hcp Hf, ω-Ti (lower in r²SCAN than its usual form) and diamond Ge.", "Our list of phases has no other structure of this formula, so none was compared."], "caution": "Some of these results are doubtful; see the notes after them.", "structure": {"cell": {"a": 3.831, "b": 19.346, "c": 3.819}, "sites": [["Hf", "4c", 0, 0.1966, 0.25], ["Ti", "4c", 0, 0.5574, 0.25], ["Ti", "4c", 0, 0.941, 0.25], ["Ge", "4c", 0, 0.3397, 0.25]], "relaxed_in": "r²SCAN", "before_relaxation": {"source": "a calculated one from the Alexandria database", "space_group": "Cmcm", "cell": {"a": 3.844, "b": 19.212, "c": 3.845}, "sites": [["Hf", "4c", 0, 0.196, 0.25], ["Ti", "4c", 0, 0.5548, 0.25], ["Ti", "4c", 0, 0.9435, 0.25], ["Ge", "4c", 0, 0.3408, 0.25]]}}, "values": {"formation_energy_eV_per_atom": -0.56, "energy_above_hull_meV_per_atom": 4, "cohesive_energy_eV_per_atom": 5.46, "band_gap_eV": 0.0, "states_at_fermi_level_per_eV_per_atom": 0.69, "unenhanced_sommerfeld_coefficient_mJ_per_K2_per_mol_of_atoms": 1.63, "density_g_per_cm3": 8.14, "volume_Å3_per_atom": 17.69, "magnetic_order": "antiferromagnetic", "kind_of_order_is_decided_in_this_method": true, "net_moment_μB_per_formula_unit": 0.0, "formation_energy_with_spin_orbit_eV_per_atom": -0.56, "band_gap_with_spin_orbit_eV": 0.0, "states_at_fermi_level_with_spin_orbit_per_eV_per_atom": 0.7, "dimensions_of_bonding": 3, "is_polar": false, "nearest_neighbours_Å": {"Ti–Ti": 2.7, "Ti–Ge": 2.74, "Hf–Ge": 2.77}, "neighbours": {"Hf": "5 Ge (1 at 2.77 and 4 at 2.79 Å), 4 Ti (2 at 3.28 and 2 at 3.31 Å) and 4 Hf at 3.40 Å", "Ti1": "8 Ti (4 at 2.70, 2 at 2.93 and 2 at 2.96 Å), 2 Ge at 2.76 Å and 2 Hf at 3.31 Å [distorted cuboctahedron]", "Ti2": "8 Ti (4 at 2.70, 2 at 2.96 and 2 at 2.98 Å), 2 Ge at 2.74 Å and 2 Hf at 3.28 Å [distorted cuboctahedron]", "Ge": "4 Ti (2 at 2.74 and 2 at 2.76 Å) and 5 Hf (1 at 2.77 and 4 at 2.79 Å)"}, "shortest_distances_of_other_pairs_Å": {"Ge–Ge": 3.82}, "lowest_mixture_of_other_formulas": [{"formula": "HfTiGe", "space_group": "P-62m", "share_of_atoms": 0.75, "formation_energy_eV_per_atom": -0.752, "structure_is_from": "OQMD"}, {"formula": "Ti", "share_of_atoms": 0.25}], "energy_above_that_mixture_meV_per_atom": 4}, "notes_on_the_results": {"notes": ["The values with spin–orbit coupling rest on a further run, with no atom moved and the spins started along c. All the others leave it out. The coupling's change in the states at the Fermi level is only rough, above all near a band's edge, since its tetrahedra aren't corrected for the bands' curvature.", "The hull is built from a list of measured and predicted phases of these elements, in the same method. Most of those were relaxed by a learned potential and then loosely by DFT, which in a few left the potential's cell as it was. Where a further search of such a phase's structure and magnetic order ended lower and lowers the hull, that result counts.", "The relaxed crystal is itself among the listed phases, one from Alexandria.", "Only some starts reach its moments, and DFT often gives such a metal moments that the real one lacks, so this one's may not be real."]}, "run_times": {"relaxation_and_ground_state": ["The learned potential PET-MAD, first guess at the structure, which DFT may not use (8 atoms): 9 s on 4 vCPUs (Intel Xeon).", "r²SCAN single point, 13 runs: from 7 s (8 atoms, 280 k-points, light settings) to 2.4 min (16 atoms, 140 k-points, spin-polarised, light settings) on 4 vCPUs, summing to 7.3 min.", "r²SCAN single point, 9 runs (16 atoms, spin-polarised, light settings): from 11 s (140 k-points) to 32 s (192 k-points) on 16 vCPUs, summing to 3.1 min.", "r²SCAN single point (16 atoms, 192 k-points, spin-polarised, light settings): 4 s on one H100 GPU.", "r²SCAN relaxation, 3 runs (6 steps): from 20 s to 67 s (both of those: 8 atoms, 256 k-points) on 4 vCPUs, summing to 2.4 min.", "r²SCAN single point, 5 runs (spin-polarised, light settings): from 94 s (8 atoms, 280 k-points) to 8.9 min (16 atoms, 160 k-points) on 4 vCPUs (AMD EPYC), summing to 18 min.", "r²SCAN single point (16 atoms, 160 k-points, spin-polarised, light settings): 31 s on 16 vCPUs (AMD EPYC).", "r²SCAN single point with band energies (16 atoms, 320 k-points, bands at 177 k-points, spin-polarised): 5 s on one H100 GPU.", "r²SCAN single point with density of states (16 atoms, 98 k-points, 784-point k-mesh for the density of states, spin-polarised): 2.3 min on 4 vCPUs (AMD EPYC).", "r²SCAN+SOC single point with density of states (16 atoms, 98 k-points, 784-point k-mesh for the density of states): 37 min on 16 vCPUs (Intel Xeon).", "Together these used 13 vCPU-hours and 9 s of an H100."]}}